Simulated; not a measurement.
{"formula": "SrPdRuO6", "space_group": "P312", "property": "electronic permittivity and Born charges", "method": {"name": "HSE06 perturbation theory, with the ions held, on the structure from r²SCAN, in its magnetic order and averaged over that order's domains", "program": "dft", "known_error": "In our tests of HSE06 on 15 magnetic insulators, beside four in which it gave no value or didn't finish, the electronic permittivity was typically 6% from the measured one, and no crystal's mean error was much over 10%, except in two compounds of Eu, whose values were 20 and 51% too high, but no tested crystal had a moment on a 4d or 5d metal."}, "notes": ["HSE06, or a U, can also open a gap in a crystal that is really a metal, and an insulator's response then doesn't apply to it.", "The indices and the reflectance, at normal incidence, hold well below the gap and above the vibrations, and the polarisability is by Clausius and Mossotti's relation. A single permittivity is a mean over directions, and the single index and the reflectance follow from the mean electronic permittivity. The principal indices are listed lowest first, and the birefringence is their spread.", "Tensors have x along a and y in the plane of a and b, and a Born tensor is that of the atom at its site's listed position, with a row for each direction of the field.", "The structure's stability wasn't tested in HSE06.", "The remaining notes are on the crystal's structure and ground state.", "Without a U, r²SCAN can turn an insulating oxide or halide with moments into a metal.", "r²SCAN can give a metal moments that are too large, or that the real one lacks, and can choose the wrong order."], "caution": "Some of these results are doubtful; see the notes after them.", "structure": {"cell": {"a": 5.193, "c": 5.308}, "sites": [["Sr", "1a", 0, 0, 0], ["Pd", "1d", "1/3", "2/3", 0.5], ["Ru", "1f", "2/3", "1/3", 0.5], ["O", "6l", 0.3824, 0.0092, 0.7015]], "relaxed_in": "r²SCAN", "starting_structure": "a calculated one from the Alexandria database"}, "values": {"electronic_permittivity": 6.85, "refractive_index": 2.62, "principal_refractive_indices": [1.936, 2.899, 2.899], "birefringence": 0.963, "reflectance_below_the_gap": 0.2, "electronic_polarisability_Å3_per_formula_unit": 19.6, "electronic_permittivity_tensor": [[8.41, 0, 0], [0, 8.41, 0], [0, 0, 3.75]], "born_charges_e": [{"site": "Sr", "mean": 2.98, "tensor": [[2.58, 0, 0], [0, 2.58, 0], [0, 0, 3.77]]}, {"site": "Pd", "mean": 3.71, "tensor": [[5.07, 0, 0], [0, 5.07, 0], [0, 0, 0.98]]}, {"site": "Ru", "mean": 6.45, "tensor": [[7.99, 0, 0], [0, 7.99, 0], [0, 0, 3.39]]}, {"site": "O", "mean": -2.19, "tensor": [[-1.45, 0.72, 0.69], [-0.51, -3.77, 0.99], [0.58, 0.32, -1.36]]}]}, "ground_state": {"method": "r²SCAN", "program": "dft", "energy_above_hull_meV_per_atom": 42, "magnetic_order": "ferromagnetic"}, "notes_on_the_results": {"notes": ["The crystal has no gap in r²SCAN, and a separate run found one of 0.81 eV in HSE06.", "Where the gap without exact exchange is narrow or closed, as it is here, HSE06's electronic permittivity can be far off.", "The remaining notes are on the crystal's structure and ground state.", "A distortion to a lower symmetry strains the crystal by up to 0.9% and shifts atoms by up to 0.03 Å, which is averaged out in the structure that is given.", "The ground state leaves out spin–orbit coupling, which is strong on Ru, and can change or remove the moments, and with them the order and any gap."]}, "run_times": {"this_property": ["HSE06 single point (9 atoms, 60 k-points, spin-polarised): 34 s on 16 vCPUs (AMD EPYC).", "HSE06 DFPT permittivity and Born charges with their ground state (9 atoms, 60 k-points, further k-points of its own for the field's response, spin-polarised): 6.8 min on 16 vCPUs (AMD EPYC).", "Together these used 2.0 vCPU-hours."]}}